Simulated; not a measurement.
{"formula": "Cr2Pt6B", "space_group": "Fm-3m", "property": "optical response and colour of a metal", "method": {"name": "r²SCAN", "program": "dft", "known_error": "In our tests on 21 metals, its reflectance near 633 nm missed the measured one by 4 percentage points in the median, but by 19 to 28 in copper, TiN and AuAl₂, and in an earlier test by 38 in VN."}, "notes": ["The spectrum is that of independent particles, without local fields or spin–orbit coupling. The free electrons' damping isn't calculated, but taken as 0.1 eV. The transitions between bands are smeared by 0.1 eV, and their lifetimes, which would smooth peaks and dips, are left out.", "A reflectance is a flat surface's at normal incidence, and the colour is that of its mirror reflection in daylight. They and ε are means over polarisations. The film is free-standing and has that mean ε, and the sunlight is AM1.5G. The sphere is far smaller than the wavelength, and a value for a range is a mean over photon energy.", "These are the figures of the magnetic order that is given, and can change much with that order. The plasma energy and colour can be far off if the moments are false.", "The lowest plasmon is taken as the first energy at which ε₁ rises through zero with an ε₂ under 2, or under 5 if that zero is sharp. The strongest peak of energy loss can lie far higher. Over 8 eV ε₁ often grazes zero, so the plasmon can be many eV wide, and another zero could have counted. Its energy hasn't been tested against measurement.", "The remaining notes are on the crystal's structure and ground state.", "r²SCAN puts the magnetic metals Cr, Fe and Co too low in energy beside many of their compounds, so one that has been made can seem unstable, most of all where that element is among its competing phases.", "r²SCAN can give a metal moments that are too large, or that the real one lacks, and can choose the wrong order."], "structure": {"cell": {"a": 8.049}, "sites": [["Cr", "8c", 0.25, 0.25, 0.25], ["Pt", "24e", 0.2574, 0, 0], ["B", "4a", 0, 0, 0]], "relaxed_in": "r²SCAN", "starting_structure": "a calculated one from the Alexandria database"}, "values": {"unscreened_plasma_energy_of_free_electrons_eV": 4.11, "lowest_plasmon_eV": 21.62, "interband_onset_eV": null, "reflectance_percent": {"450 nm": 59, "550 nm": 65, "633 nm": 62, "650 nm": 62}, "permittivity_at_633_nm": {"ε1": -1.6, "ε2": 32}, "interband_ε2": {"0.5 eV": 72, "0.75 eV": 45, "1 eV": 30, "1.25 eV": 25, "1.5 eV": 30, "2 eV": 31, "3 eV": 14, "5 eV": 8.2}, "plasmonic_quality_−ε1/ε2_at_633_nm": 0.05, "colour_CIELAB": {"L*": 84, "a*": -4, "b*": 4, "C*": 5}, "sunlight_absorbed_by_an_opaque_piece_percent": 37, "daylight_through_a_10_nm_film_percent": 15, "absorption_of_a_small_sphere_in_water_um2_per_um3": {"400 to 700 nm": 13, "700 to 1350 nm": 4.5}, "mean_interband_ε2_from_800_to_2500_nm": 36}, "ground_state": {"method": "r²SCAN", "program": "dft", "energy_above_hull_meV_per_atom": 33, "magnetic_order": "ferromagnetic"}, "notes_on_the_results": {"notes": ["The mean ε₁ first rises through zero at 1.23 eV, but with an ε₂ of 26 that is too damped to count as a plasmon. The lowest zero that is sharp, or has little loss, is the plasmon at 21.62 eV.", "Up to 8 eV, the mean ε₂ of the transitions between bands has local peaks of 33 at 1.8 eV and 9.6 at 4.4 eV. It is already over 1 at 0.3 eV, the lowest energy that is looked at, so no onset is given. A clear window, in which it stays under 1 just above the plasmon, is looked for only where the plasmon lies under 5 eV.", "Between 0.5 and 5 eV, a small sphere of it in water absorbs with its most prominent peak at 3.83 eV, where its cross-section for each volume is 52 μm² per μm³ and ε is −2.1 + 7.6i. The sphere's plasmon needs ε₁ near −3.5 and a small ε₂."]}, "run_times": {"this_property": ["r²SCAN single point with independent-particle optics (9 atoms, 9×9×9 k-mesh, 157 bands, k·p interpolation between the k-points, spin-polarised): 2.0 min on 4 vCPUs (AMD EPYC)."]}}